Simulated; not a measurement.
{"formula": "SiO2", "space_group": "P6_322", "property": "quasiparticle band gap", "method": {"name": "G₀W₀ from r²SCAN, without phonons or spin–orbit coupling", "program": "dft", "known_error": "In our tests on 11 crystals to which it gave over 7 eV, G₀W₀ from r²SCAN missed the measured band gap by 0.45 eV on average and by up to 0.9, and was too wide in all five oxides and too narrow in three of four fluorides."}, "notes": ["Excitons absorb light below this gap: by some tens of meV in a covalent semiconductor, by up to several tenths of an eV in an oxide, and by 1 to 4 eV where molecular ions or separate groups, such as NO₂⁻ or VO₄³⁻, hold them.", "The DFT code gives the quasiparticle levels, and our own scripts extrapolate them in plane waves and k-points and interpolate them onto a denser mesh of k-points.", "Coordinates of k are in the reciprocal axes of the conventional cell."], "caution": "Some of these results are doubtful; see the notes after them.", "structure": {"cell": {"a": 5.035, "c": 8.565}, "sites": [["Si", "4f", "1/3", "2/3", 0.063], ["O", "2c", "1/3", "2/3", 0.25], ["O", "6g", 0.4129, 0, 0]], "relaxed_in": "r²SCAN", "starting_structure": "a calculated one from the Materials Project"}, "values": {"band_gap_eV": 9.44, "gap_type": "indirect, but nearly direct", "valence_top_at": "near k = (0, 0, 0.2)", "conduction_bottom_at": "Γ", "least_direct_gap_eV": 9.49, "least_direct_gap_at": "near k = (0, 0, 0.07)", "numerical_error_eV": 0.11, "quasiparticle_weight_at_valence_top": 0.83, "quasiparticle_weight_at_conduction_bottom": 0.89, "gap_between_the_same_states_in_r²SCAN_eV": 6.17, "gap_between_the_same_states_with_bare_exchange_eV": 15.3}, "measured": ["Measured on SiO2 (hexagonal, P3121): band gap 8.9 eV (direct).", "Measured on SiO2 (quartz, P3121): band gap 9.0 eV (approximate).", "Measured on SiO2 (phase not stated): band gap 8.8 eV (approximate value).", "Measured on SiO2 (P42/mnm): optical gap 8.75 eV (single crystal, 290 K, optical absorption threshold)."], "ground_state": {"method": "r²SCAN", "program": "dft", "energy_above_hull_meV_per_atom": 13, "band_gap_eV": 6.17, "magnetic_order": "none"}, "notes_on_the_results": {"notes": ["Those differ slightly, which adds to the error of any difference between the runs, and can by itself fail a check.", "At their nearest, the two edges' k-points lie 0.15 Å⁻¹ apart.", "On 48 k-points, with the screening and the empty bands cut off at 100 eV, G₀W₀'s gap is an unconverged 8.67 eV. Extrapolating the mesh, from 24 and 48 points, changes that by −0.01 eV. Extrapolating the basis, by runs with harder PAW files and cutoffs of up to 260 eV on a coarser mesh, and by a remainder that is fitted to higher cutoffs in small cells, changes it by +0.78 eV. An edge lies between the mesh's points, where the correction is interpolated. The numerical error is about ±0.11 eV, mostly from the basis.", "Leaving out phonons usually makes so wide a gap wider than the real one, but G₀W₀ itself can fall short here, and the two errors then partly cancel: against measured gaps with the phonons' narrowing removed, G₀W₀ from r²SCAN was 0.3 eV too narrow in MgO and 0.9 in LiF.", "The remaining notes are on the crystal's structure and ground state.", "The crystal lies 13 meV per atom above another structure of this formula, a measured one (COD 9005017) in space group P3_221."]}, "run_times": {"this_property": ["G₀W₀@r²SCAN quasiparticle energies with their ground state, 3 runs (12 atoms, 459 bands, 100 eV screening cutoff): from 7 s (4 k-points) to 34 s (48 k-points) on 4 vCPUs (AMD EPYC), summing to 73 s.", "G₀W₀@r²SCAN quasiparticle energies with their ground state, 3 runs (12 atoms, 4 k-points): from 34 s (491 bands, 105 eV screening cutoff) to 11 min (1,822 bands, 260 eV screening cutoff) on 4 vCPUs (AMD EPYC), summing to 13 min.", "r²SCAN single point with band energies (12 atoms, 75 k-points, bands at 8 k-points): 7 s on 4 vCPUs (AMD EPYC).", "Together these used 57 vCPU-minutes."]}}